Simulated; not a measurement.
{"formula": "Ag3SbS3", "space_group": "R3c", "property": "refractive index and optical absorption", "method": {"name": "r²SCAN+rVV10 by independent particles, moved to HSE06's gap, without excitons, local fields, phonons or spin–orbit coupling", "program": "dft", "known_error": "In our tests on 54 crystals with direct gaps over 1.2 eV, it missed the refractive index measured below the gap by 3% on average, while Abbe numbers were about a quarter too high, and absorption near the edge was often only half the measured."}, "notes": ["Local fields, which are strong in a molecule or a molecular ion, would lower the index most along its bonds, and can halve the birefringence. If p, d or f levels of Sb form a band edge, spin–orbit coupling mixes them, which can brighten a weak or forbidden transition, though not one that parity forbids, and can shrink the spread between polarisations.", "The onsets share the error of HSE06's gap. In our tests on 80 compounds of Cu or Ag, HSE06 missed the measured gap by 0.35 eV on average, and was usually too narrow.", "The remaining notes are on the crystal's structure and ground state.", "A real form can lie above another if it is made at high pressure or temperature. DFT can also misrank two forms, as r²SCAN puts rutile above anatase, and hcp Co above bcc.", "r²SCAN+rVV10 puts Cu's and Ag's filled d levels too high, so such a compound's gap is typically 0.6 to 1.1 eV too narrow, and can close."], "caution": "Some of these results are doubtful; see the notes after them.", "values": {"refractive_index_at_long_wavelengths": 2.87, "electronic_permittivity": 8.22, "refractive_index_at_589_nm": 3.27, "refractive_index_at_589_nm_by_polarisation": {"across c": 3.34, "along c": 3.13}, "birefringence_at_long_wavelengths": 0.116, "birefringence_at_589_nm": 0.213, "abbe_number": null, "onset_of_direct_absorption_at_1_per_μm_eV": 2.4, "onset_above_band_gap_eV": 0.94, "onset_of_direct_absorption_at_10_per_μm_eV": 2.66, "direct_absorption_at_589_nm_per_μm": 0, "efficiency_of_an_ideal_solar_cell_0.5_μm_thick_by_direct_absorption_percent": 9.2}, "measured": ["The measured refractive index is 2.88, for light of 671 nm polarised along c (quoted by Fleischer et al., U.S. Geological Survey Bulletin 1627, 1984).", "The measured refractive index is 3.08, for light of 671 nm polarised in the basal plane (quoted by Fleischer et al., U.S. Geological Survey Bulletin 1627, 1984).", "An index that is measured with visible or near-infrared light lies above its long-wavelength limit, and the more so the nearer the light is to the gap.", "Measured: refractive index 3.1 (pyrargyrite, at 589 nm).", "Measured: refractive index 3.084 (pyrargyrite, at 671 nm, in the basal plane).", "Measured: refractive index 2.881 (at 671 nm, along c, lithium light).", "Measured: refractive index 3.084 (pyrargyrite, single crystal, at 670.8 nm, in the basal plane, 298 K).", "Measured: refractive index 2.88 (pyrargyrite, at 589 nm, along c).", "Measured: size of the birefringence 0.203 (pyrargyrite, at 589 nm).", "Measured: size of the birefringence 0.2 (pyrargyrite, at 589 nm, uniaxial negative)."], "structure": {"cell": {"a": 10.848, "c": 9.029}, "sites": [["Ag", "18b", 0.0858, 0.3784, 0], ["Sb", "6a", 0, 0, 0.5259], ["S", "18b", 0.1004, 0.2253, 0.6674]], "relaxed_in": "r²SCAN+rVV10", "starting_structure": "a calculated one from the Materials Project"}, "ground_state": {"method": "r²SCAN+rVV10", "program": "dft", "energy_above_hull_meV_per_atom": 15, "magnetic_order": "none"}, "notes_on_the_results": {"notes": ["Every transition is moved up by 0.58 eV, which makes the least direct gap 2.13 eV, as in HSE06. The band gap in HSE06 is 1.46 eV, and without phonons nothing is absorbed between the two.", "The transition across r²SCAN+rVV10's least direct gap, at Γ, is weak: its Kane energy 2|p|²/m is 0.03 eV, as a mean over polarisations (0.05 across c and 0.00 along c). That is summed over the 2 transitions within about 0.03 eV of the lowest. The first transition at that point whose mean Kane energy is 1 eV or more lies 0.53 eV higher.", "Some polarisation reaches 1 per μm at 2.36 eV, and at 2.58 eV all of them do, a spread of 0.22 eV. By axis, it is first reached at 2.36 eV across c and 2.58 eV along c.", "Up to 9 eV, the mean ε₂, smoothed, has peaks of 10 at 3.7 eV and 8.2 at 6.5 eV.", "The mean index rises by 0.5682 from 656 to 486 nm, for an Abbe number of 4.0, which doesn't count, since the crystal absorbs at or near those wavelengths.", "Sunlight (AM1.5G) offers 30.6 mA/cm² above the band gap of 1.46 eV, of which a film 500 nm thick on a mirror, with no reflection at its front, absorbs 8.9 by direct transitions. With only the radiative loss of a perfect absorber with that gap, a film's efficiency would be 9.2%. With so indirect a gap a real film also absorbs with a phonon's help, as silicon does, and could be far more efficient.", "Spin–orbit coupling, which is left out, narrows the least direct gap by 0.13 eV, and may move the onsets by as much. The absorption at 589 nm could then be much stronger.", "The remaining notes are on the crystal's structure and ground state.", "The crystal's relaxation moved far from the starting structure.", "The crystal lies 15 meV per atom above another structure of this formula, a measured one (COD 9009268) in space group P2_1/c."]}, "run_times": {"this_property": ["HSE06 single point with band energies (14 atoms, 54 k-points, bands at 2 k-points): 59 s on 16 vCPUs (AMD EPYC).", "r²SCAN+rVV10 single point with independent-particle optics, 2 runs (14 atoms, 5×5×5 k-mesh): 47 s (1 k-point for the optics, 24 empty bands) and 8.2 min (58 empty bands) on 4 vCPUs (AMD EPYC).", "Together these used 52 vCPU-minutes."]}}